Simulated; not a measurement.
{"formula": "C22H26O6S", "space_group": "Amm2", "property": "band gap", "method": {"name": "HSE06, without phonons or spin–orbit coupling, but for the values that name the coupling", "program": "dft", "known_error": ""}, "notes": ["HSE06's band edges were sought on its k-mesh, at points where the ground state's bands lie at or near their edges, and where its own levels pointed to a narrower gap. So a place that symmetry doesn't fix is usually taken from those bands, and is only rough.", "Coordinates of k are in the reciprocal axes of the conventional cell."], "caution": "The crystal's structure or ground state is in some doubt; see the notes after the results.", "structure": {"cell": {"a": 20.183, "b": 10.602, "c": 4.952}, "sites": [["C", "4c", 0.069, 0, -0.0256], ["C", "4c", 0.1764, 0, 0.3227], ["C", "4c", 0.2316, 0, 0.5], ["C", "4c", 0.2805, 0, 0.6408], ["C", "4c", 0.3413, 0, 0.8011], ["C", "8f", 0.0951, 0.1146, 0.0605], ["C", "8f", 0.1491, 0.1143, 0.2328], ["C", "8f", 0.3451, 0.1183, 0.9771], ["H", "4c", 0.4358, 0, 0.708], ["H", "8f", 0.0727, 0.2025, -0.0041], ["H", "8f", 0.1707, 0.2024, 0.3004], ["H", "8f", 0.3034, 0.1214, 0.1171], ["H", "8f", 0.3444, 0.2029, 0.8519], ["H", "8f", 0.3906, 0.1151, 0.0966], ["H", "8f", 0.4629, 0.1932, 0.6237], ["O", "4c", 0.3946, 0, 0.6071], ["O", "4d", 0, 0.1182, 0.6094], ["O", "4e", 0.5, 0.1738, 0.7394], ["S", "2a", 0, 0, 0.7547]], "relaxed_in": "r²SCAN+rVV10", "starting_structure": "a measured one from the Crystallography Open Database"}, "values": {"band_gap_eV": 3.82, "gap_type": "indirect", "valence_top_at": "zone-boundary point k = (0.5, 0.5, 0.5)", "conduction_bottom_at": "zone-boundary point k = (0, 1, 0)", "least_direct_gap_eV": 3.95, "least_direct_gap_at": "near k = (0.17, 0.11, 0.53)", "band_gap_with_spin_orbit_eV": 3.82}, "ground_state": {"method": "r²SCAN+rVV10", "program": "dft", "energy_above_hull_meV_per_atom": 238, "band_gap_eV": 3.13, "magnetic_order": "none"}, "notes_on_the_results": {"notes": ["Spin–orbit coupling doesn't change the gap in r²SCAN on this structure, and so is taken not to change HSE06's.", "The remaining notes are on the crystal's structure and ground state.", "The crystal's relaxation moved far from the starting structure."]}, "run_times": {"this_property": ["HSE06 single point with band energies (55 atoms, 12 k-points, bands at 4 k-points): 39 s on 16 vCPUs (AMD EPYC).", "r²SCAN single point (55 atoms, 24 k-points): 26 s on 4 vCPUs (AMD EPYC).", "r²SCAN single point (55 atoms, 96 k-points): 20 s on 16 vCPUs (AMD EPYC).", "r²SCAN single point with band energies, 2 runs (55 atoms, 24 k-points): 21 s (bands at 36 k-points) and 23 s (bands at 38 k-points) on 16 vCPUs (AMD EPYC).", "r²SCAN+SOC single point with band energies (55 atoms, 24 k-points, with a search for the band edges over many further k-points): 99 s on 16 vCPUs (AMD EPYC).", "Together these used 56 vCPU-minutes.", "Of these, the runs added for a study of the band edges with spin–orbit coupling (methods run: r²SCAN, r²SCAN+SOC) used 45 vCPU-minutes.", "A calculation may also rest on runs that weren't added for it."]}}